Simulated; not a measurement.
{"material": "P6/mmm BaAg₅(0001) on P4/mbm YB₄(110)", "family": "joints between two conductors", "design": {"substrate": "YB4", "film": "BaAg5", "fit": 1}, "method": "One abrupt interface between two stoichiometric slabs in vacuum, at 0 K, with the film strained to the substrate. Indices are on the axes of each space group's standard setting. Each crystal was relaxed beforehand in r²SCAN+rVV10 in VASP. The learned potential PET-MAD ranked its faces and endings, and with D3 chose the arrangement, and but for magnetic metals and some other magnets set the film's thinning and inner displacements and each slab's far face, which DFT holds as they are. r²SCAN+rVV10 in our DFT code (PAW, 480 eV, dipole correction) relaxed up to 6 Å on each side of the interface, and the same atoms of each slab alone, for up to three pairs of endings. The values are those of the pair with the highest work of separation less the cost of its two cuts, which is the potential's less what the bare slabs gain in DFT.", "check_against_measurements": {"summary": "The works were compared with published values for 30 pairs. The 6 pairs of solid elements, whose values rest on estimated surface energies, were 0.27 J/m² off (root mean square), but the 24 of a metal on a carbide, nitride or boride, mostly measured as liquid drops and then raised by 28% (the median by which the solid metals' calculated surface energies exceed their liquids' measured surface tensions), were 1.3 J/m² too high on average, and their differences hardly beat predicting none (1.15 against 1.26 J/m²). The work functions of 41 faces, nearly all of elements, were 0.31 eV off, and 0.11 eV too low on average. Works between other compounds, and the distance, are unchecked. About a fifth of the library was added after this comparison: most of its magnets, ordered alloys and semimetals, every crystal of over 24 atoms, and those with Pr, Nd or a noble gas.", "properties": {"work of separation": {"bar": "missed, with an error in a change of 1.18 J/m², against a bar of 0.45 and 1.44 for predicting no change", "least_change_taken_as_resolved": "1.45 J/m²"}, "contact potential": {"bar": "missed, with an error in a change of 0.41 eV, against a bar of 0.30 and 0.82 for predicting no change", "least_change_taken_as_resolved": "0.45 eV"}}}, "warnings": ["Nothing tests how far the two crystals would react in time, or whether this interface could be grown. Other faces, endings or oxygen contents can give very different values."], "substrate": {"formula": "YB4", "space_group": "P4/mbm", "lattice_lengths_A": [7.096, 7.096, 4.013], "face": "(110)", "cells_in_the_ending": 1, "outer_planes_before_relaxing": "B, B₂ at 0.6 Å, YB₂ at 0.9 Å, B₄ at 1.6 Å", "on_the_relaxed_bare_face": "each element's outermost atom lies at a depth of 0.0 Å for B and 0.5 Å for Y", "bare_work_function_eV": 4.88}, "film": {"formula": "BaAg5", "space_group": "P6/mmm", "lattice_lengths_A": [5.825, 5.825, 4.541], "face": "(0001)", "cells_in_the_ending": 1, "outer_planes_before_relaxing": "BaAg₂, Ag₃ at 2.3 Å", "on_the_relaxed_bare_face": "each element's outermost atom lies at a depth of 0.0 Å for Ba and 0.2 Å for Ag", "note": "The lattice lengths are the unstrained crystal's, and the bare levels the strained film's.", "bare_work_function_eV": 3.0}, "fit": "4 cells of BaAg₅(0001) on 3 of YB₄(110), with [1-100] along [1-10], in 120.8 Å² and 252 atoms; the film is strained by +3.4% and −0.5% in the plane and −1.1% along its normal", "values": {"work_of_separation_J_per_m2": 2.33, "shortest_distance_across_A": 2.19, "contact_potential_eV": -1.88}, "standard_errors": {}, "definitions": {"work_of_separation_J_per_m2": "The energy to part the interface into two relaxed slabs, with the film still strained.", "shortest_distance_across_A": "The shortest distance between an atom of the substrate and one of the film.", "contact_potential_eV": "The film's work function less the substrate's, on the bare faces that join."}, "search": ["the learned potential PET-MAD, with D3's dispersion, relaxed 32 placings of 4 pairs of endings, and has a work of separation of 2.48 J/m² for this one", "YB₄ ends, before relaxing and in one cell of its face, in B, B₂ at 0.6 Å, YB₂ at 0.9 Å, B₄ at 1.6 Å", "BaAg₅ ends, before relaxing and in one cell of its face, in BaAg₂, Ag₃ at 2.3 Å"], "other_endings": ["in the same DFT with BaAg₅ ending in Ag₃, BaAg₂ at 2.3 Å, which ranks 0.23 J/m² behind: contact potential −0.81 eV and work of separation 2.12 J/m², with a bare work function of 4.08 eV for BaAg₅ and Ag–B nearest across (its joined cell's furthest atom, of Ba, moved 1.17 Å)", "in the same DFT with YB₄ ending in Y₂B₂, B at 0.9 Å, B₂ at 1.4 Å, YB₂ at 1.8 Å and BaAg₅ ending in Ag₃, BaAg₂ at 2.3 Å, which ranks 0.31 J/m² behind: contact potential +1.10 eV and work of separation 2.03 J/m², with a bare work function of 2.97 eV for YB₄, a bare work function of 4.08 eV for BaAg₅ and Ag–B nearest across (its joined cell's furthest atom, of Ag, moved 0.85 Å)"], "bonding": "shortest distance across 2.19 Å (Ag–B, the film's atom first); contacts within 1.17 times their covalent radii and 0.7 Å of both atoms' shortest: Ag–B 6.6 per nm² at 2.19–2.33 Å, Ba–B 11.6 per nm² at 2.74–3.31 Å, Ag–Y 1.7 per nm² at 2.98 Å", "structure": {"cell_A": [[0.0, 10.035, 0.0], [-12.04, 0.0, 0.0], [0.0, 0.0, 40.32]], "symbols": "Y Y B B B B B B B Y B B B B Y B B B B B Y Y B B B B B B B Y B B B B Y B B B B B Y Y B B B B B B B Y B B B B Y B B B B B Y Y B B B B B B B Y B B B B Y B B B B B Y Y B B B B B B B Y B B B B Y B B B B B Y Y B B B B B B B Y B B B B Y B B B B B Y Y B B B B B B B Y B B B B Y B B B B B Y Y B B B B B B B Y B B B B Y B B B B B Y Y B B B B B B B Y B B B B Y B B B B B Ag Ag Ag Ba Ag Ag Ag Ag Ag Ba Ag Ag Ag Ag Ag Ba Ag Ag Ag Ag Ag Ba Ag Ag Ag Ag Ag Ba Ag Ag Ag Ag Ag Ba Ag Ag Ag Ag Ag Ba Ag Ag Ag Ag Ag Ba Ag Ag Ag Ag Ag Ba Ag Ag Ag Ag Ag Ba Ag Ag Ag Ag Ag Ba Ag Ag Ag Ag Ag Ba Ag Ag", "substrate_atoms": 180, "positions_from_the_learned_potential_A": [[-8.02, 4.39, 6.78], [-8.03, 0.63, 6.78], [-6.02, 6.75, 6.8], [-6.02, 8.31, 6.79], [-6.05, 2.51, 7.51], [-6.02, 9.4, 8.02], [-6.02, 5.66, 8.02], [-6.02, 1.09, 8.42], [-6.02, 3.93, 8.42], [-8.03, 7.53, 8.49], [-4.82, 0.01, 9.15], [-7.22, 0.0, 9.15], [-7.22, 5.02, 9.15], [-4.82, 5.01, 9.15], [-8.02, 2.51, 9.78], [-6.02, 8.98, 9.84], [-6.02, 6.08, 9.84], [-6.02, 0.69, 10.22], [-6.02, 4.33, 10.21], [-6.02, 7.53, 10.75], [-8.03, 9.36, 11.64], [-8.03, 5.7, 11.64], [-6.02, 1.63, 11.64], [-6.02, 3.38, 11.64], [-6.02, 7.53, 12.51], [-6.02, 4.33, 13.07], [-6.02, 0.69, 13.07], [-6.02, 6.09, 13.46], [-6.02, 8.96, 13.46], [-8.03, 2.51, 13.47], [-4.83, 5.02, 14.15], [-7.21, 5.02, 14.15], [-7.21, 0.0, 14.15], [-4.83, 0.0, 14.15], [-8.03, 7.53, 14.83], [-6.02, 3.94, 14.84], [-6.02, 1.08, 14.84], [-6.02, 5.71, 15.22], [-6.02, 9.35, 15.22], [-6.02, 2.51, 15.77], [-8.02, 4.35, 16.68], [-8.02, 0.67, 16.64], [-6.04, 6.65, 16.67], [-6.0, 8.41, 16.67], [-6.02, 2.51, 17.53], [-6.0, 9.38, 18.09], [-6.04, 5.68, 18.09], [-6.02, 1.08, 18.47], [-6.02, 3.93, 18.46], [-8.01, 7.52, 18.63], [-4.84, 0.05, 19.24], [-7.22, 0.01, 19.12], [-7.19, 4.97, 19.24], [-4.81, 5.0, 19.11], [-8.08, 2.48, 19.67], [-6.05, 9.01, 19.87], [-5.99, 6.04, 19.87], [-6.13, 0.7, 20.23], [-5.91, 4.31, 20.23], [-6.02, 7.52, 20.61], [-4.01, 4.39, 6.78], [-4.01, 0.63, 6.78], [-2.01, 6.75, 6.8], [-2.01, 8.31, 6.79], [-2.04, 2.51, 7.51], [-2.01, 9.4, 8.02], [-2.01, 5.66, 8.02], [-2.01, 1.09, 8.42], [-2.01, 3.93, 8.42], [-4.01, 7.53, 8.49], [-0.81, 0.01, 9.15], [-3.21, 0.0, 9.15], [-3.2, 5.02, 9.15], [-0.81, 5.01, 9.15], [-4.01, 2.51, 9.78], [-2.01, 8.98, 9.84], [-2.01, 6.08, 9.84], [-2.01, 0.69, 10.22], [-2.0, 4.33, 10.21], [-2.01, 7.53, 10.75], [-4.01, 9.36, 11.64], [-4.01, 5.7, 11.64], [-2.01, 1.63, 11.64], [-2.01, 3.38, 11.64], [-2.01, 7.53, 12.51], [-2.01, 4.33, 13.07], [-2.01, 0.69, 13.07], [-2.01, 6.09, 13.46], [-2.01, 8.96, 13.46], [-4.01, 2.51, 13.47], [-0.82, 5.02, 14.15], [-3.2, 5.02, 14.15], [-3.2, 0.0, 14.15], [-0.82, 0.0, 14.15], [-4.01, 7.53, 14.83], [-2.01, 3.94, 14.84], [-2.01, 1.08, 14.84], [-2.01, 5.71, 15.22], [-2.01, 9.35, 15.22], [-2.01, 2.5, 15.76], [-4.02, 4.34, 16.64], [-4.01, 0.66, 16.68], [-2.0, 6.67, 16.65], [-2.02, 8.41, 16.67], [-1.99, 2.49, 17.52], [-2.03, 9.37, 18.11], [-1.99, 5.69, 18.05], [-2.0, 1.06, 18.48], [-1.98, 3.95, 18.38], [-4.03, 7.53, 18.63], [-0.82, 10.02, 19.2], [-3.21, 0.03, 19.25], [-3.2, 4.99, 19.09], [-0.8, 5.01, 19.16], [-3.95, 2.54, 19.67], [-2.03, 8.98, 19.9], [-2.04, 6.01, 19.85], [-1.96, 0.68, 20.26], [-2.02, 4.25, 20.1], [-2.11, 7.47, 20.6], [-12.04, 4.39, 6.78], [-0.0, 0.63, 6.78], [-10.04, 6.75, 6.8], [-10.04, 8.31, 6.79], [-10.06, 2.51, 7.51], [-10.04, 9.4, 8.02], [-10.03, 5.66, 8.02], [-10.04, 1.09, 8.42], [-10.03, 3.93, 8.42], [-0.0, 7.53, 8.49], [-8.84, 0.01, 9.15], [-11.23, 0.0, 9.15], [-11.23, 5.02, 9.15], [-8.83, 5.01, 9.15], [-12.03, 2.51, 9.78], [-10.03, 8.98, 9.84], [-10.03, 6.08, 9.84], [-10.03, 0.69, 10.22], [-10.03, 4.33, 10.21], [-10.03, 7.53, 10.75], [0.0, 9.36, 11.64], [0.0, 5.7, 11.64], [-10.03, 1.63, 11.64], [-10.03, 3.38, 11.64], [-10.03, 7.53, 12.51], [-10.03, 4.33, 13.07], [-10.03, 0.69, 13.07], [-10.03, 6.09, 13.46], [-10.03, 8.96, 13.46], [0.0, 2.51, 13.47], [-8.84, 5.02, 14.15], [-11.22, 5.02, 14.15], [-11.22, 0.0, 14.15], [-8.84, 0.0, 14.15], [0.0, 7.53, 14.83], [-10.03, 3.94, 14.84], [-10.03, 1.08, 14.84], [-10.03, 5.71, 15.22], [-10.03, 9.35, 15.22], [-10.04, 2.52, 15.76], [-12.02, 4.36, 16.66], [-0.02, 0.65, 16.66], [-10.03, 6.64, 16.67], [-10.05, 8.38, 16.65], [-10.05, 2.53, 17.52], [-10.05, 9.36, 18.05], [-10.01, 5.69, 18.11], [-10.05, 1.06, 18.38], [-10.03, 3.96, 18.48], [-12.04, 7.52, 18.63], [-8.84, 0.03, 19.1], [-11.23, 0.0, 19.16], [-11.22, 5.03, 19.2], [-8.82, 4.99, 19.24], [-12.04, 2.51, 19.68], [-10.0, 9.04, 19.85], [-10.0, 6.07, 19.9], [-10.01, 0.76, 20.1], [-10.06, 4.33, 20.26], [-9.92, 7.58, 20.6], [-9.02, 2.5, 33.51], [-1.49, 10.03, 33.54], [-12.03, 2.5, 33.51], [-10.52, 10.03, 31.46], [-10.52, 3.36, 31.31], [-1.49, 1.65, 31.31], [-9.01, 2.5, 29.08], [-1.49, 10.03, 29.08], [-12.03, 2.5, 29.09], [-10.54, 10.01, 26.94], [-10.51, 3.28, 26.8], [-1.5, 1.72, 26.8], [-8.9, 2.52, 24.46], [-1.5, 0.03, 24.6], [-0.0, 2.51, 24.5], [-10.49, 0.0, 22.68], [-10.51, 3.33, 22.23], [-1.51, 1.67, 22.23], [-3.0, 2.5, 33.51], [-7.51, 10.03, 33.54], [-6.01, 2.5, 33.51], [-4.5, 10.03, 31.46], [-4.5, 3.36, 31.31], [-7.51, 1.65, 31.31], [-2.99, 2.5, 29.08], [-7.51, 10.03, 29.08], [-6.01, 2.5, 29.09], [-4.52, 0.03, 26.84], [-4.45, 3.39, 26.83], [-7.57, 1.62, 26.83], [-3.1, 2.5, 24.48], [-7.47, 10.01, 24.55], [-6.01, 2.51, 24.65], [-4.21, 9.77, 22.28], [-5.03, 3.57, 22.24], [-6.99, 1.47, 22.24], [-12.03, 7.52, 33.51], [-4.5, 5.01, 33.54], [-3.0, 7.52, 33.51], [-1.49, 5.01, 31.46], [-1.49, 8.37, 31.31], [-4.5, 6.67, 31.31], [-12.02, 7.52, 29.08], [-4.5, 5.01, 29.08], [-3.0, 7.52, 29.09], [-1.47, 5.03, 26.94], [-1.58, 8.4, 26.86], [-4.53, 6.69, 26.83], [-12.03, 7.53, 24.8], [-4.55, 5.04, 24.55], [-3.03, 7.51, 24.61], [-1.53, 5.02, 22.68], [-1.27, 8.25, 22.46], [-4.53, 6.64, 22.17], [-6.01, 7.52, 33.51], [-10.52, 5.01, 33.54], [-9.02, 7.52, 33.51], [-7.51, 5.01, 31.46], [-7.51, 8.37, 31.31], [-10.52, 6.67, 31.31], [-6.0, 7.52, 29.08], [-10.52, 5.01, 29.08], [-9.02, 7.52, 29.09], [-7.49, 4.98, 26.83], [-7.48, 8.36, 26.83], [-10.45, 6.64, 26.86], [-6.01, 7.52, 24.51], [-10.53, 4.98, 24.6], [-9.0, 7.55, 24.61], [-7.83, 5.27, 22.28], [-7.5, 8.4, 22.16], [-10.75, 6.82, 22.47]], "relaxed_positions_A": [[-8.02, 4.39, 6.78], [-8.03, 0.63, 6.78], [-6.02, 6.75, 6.8], [-6.02, 8.31, 6.79], [-6.05, 2.51, 7.51], [-6.02, 9.4, 8.02], [-6.02, 5.66, 8.02], [-6.02, 1.09, 8.42], [-6.02, 3.93, 8.42], [-8.03, 7.53, 8.49], [-4.82, 0.01, 9.15], [-7.22, 0.0, 9.15], [-7.22, 5.02, 9.15], [-4.82, 5.01, 9.15], [-8.02, 2.51, 9.78], [-6.02, 8.98, 9.84], [-6.02, 6.08, 9.84], [-6.02, 0.69, 10.22], [-6.02, 4.33, 10.21], [-6.02, 7.53, 10.75], [-8.03, 9.36, 11.64], [-8.03, 5.7, 11.64], [-6.02, 1.63, 11.64], [-6.02, 3.38, 11.64], [-6.02, 7.53, 12.51], [-6.02, 4.33, 13.07], [-6.02, 0.69, 13.07], [-6.02, 6.09, 13.46], [-6.02, 8.96, 13.46], [-8.03, 2.51, 13.47], [-4.83, 5.02, 14.15], [-7.21, 5.02, 14.15], [-7.21, 0.0, 14.15], [-4.83, 0.0, 14.15], [-8.03, 7.53, 14.83], [-6.02, 3.94, 14.84], [-6.02, 1.08, 14.84], [-6.02, 5.71, 15.22], [-6.02, 9.35, 15.22], [-6.02, 2.51, 15.78], [-8.03, 4.33, 16.65], [-8.01, 0.68, 16.64], [-6.03, 6.65, 16.67], [-6.01, 8.41, 16.67], [-6.02, 2.51, 17.52], [-6.01, 9.38, 18.1], [-6.03, 5.67, 18.1], [-6.02, 1.09, 18.47], [-6.02, 3.93, 18.47], [-8.0, 7.52, 18.57], [-4.84, 0.05, 19.25], [-7.23, 0.02, 19.15], [-7.19, 4.97, 19.25], [-4.81, 5.0, 19.15], [-8.11, 2.48, 19.72], [-6.05, 9.0, 19.87], [-5.99, 6.05, 19.87], [-6.12, 0.71, 20.25], [-5.92, 4.31, 20.25], [-6.02, 7.53, 20.63], [-4.01, 4.39, 6.78], [-4.01, 0.63, 6.78], [-2.01, 6.75, 6.8], [-2.01, 8.31, 6.79], [-2.04, 2.51, 7.51], [-2.01, 9.4, 8.02], [-2.01, 5.66, 8.02], [-2.01, 1.09, 8.42], [-2.01, 3.93, 8.42], [-4.01, 7.53, 8.49], [-0.81, 0.01, 9.15], [-3.21, 0.0, 9.15], [-3.2, 5.02, 9.15], [-0.81, 5.01, 9.15], [-4.01, 2.51, 9.78], [-2.01, 8.98, 9.84], [-2.01, 6.08, 9.84], [-2.01, 0.69, 10.22], [-2.0, 4.33, 10.21], [-2.01, 7.53, 10.75], [-4.01, 9.36, 11.64], [-4.01, 5.7, 11.64], [-2.01, 1.63, 11.64], [-2.01, 3.38, 11.64], [-2.01, 7.53, 12.51], [-2.01, 4.33, 13.07], [-2.01, 0.69, 13.07], [-2.01, 6.09, 13.46], [-2.01, 8.96, 13.46], [-4.01, 2.51, 13.47], [-0.82, 5.02, 14.15], [-3.2, 5.02, 14.15], [-3.2, 0.0, 14.15], [-0.82, 0.0, 14.15], [-4.01, 7.53, 14.83], [-2.01, 3.94, 14.84], [-2.01, 1.08, 14.84], [-2.01, 5.71, 15.22], [-2.01, 9.35, 15.22], [-2.0, 2.5, 15.77], [-4.03, 4.34, 16.64], [-4.01, 0.68, 16.65], [-2.01, 6.67, 16.66], [-2.01, 8.42, 16.67], [-2.0, 2.5, 17.52], [-2.03, 9.37, 18.11], [-2.0, 5.69, 18.06], [-2.01, 1.06, 18.48], [-1.99, 3.96, 18.39], [-4.04, 7.53, 18.56], [-0.82, 10.02, 19.21], [-3.21, 0.02, 19.25], [-3.19, 4.99, 19.13], [-0.8, 5.01, 19.18], [-3.93, 2.54, 19.72], [-2.03, 8.97, 19.88], [-2.03, 6.02, 19.87], [-1.97, 0.68, 20.27], [-2.01, 4.25, 20.13], [-2.08, 7.48, 20.62], [-12.04, 4.39, 6.78], [-0.0, 0.63, 6.78], [-10.04, 6.75, 6.8], [-10.04, 8.31, 6.79], [-10.06, 2.51, 7.51], [-10.04, 9.4, 8.02], [-10.03, 5.66, 8.02], [-10.04, 1.09, 8.42], [-10.03, 3.93, 8.42], [-0.0, 7.53, 8.49], [-8.84, 0.01, 9.15], [-11.23, 0.0, 9.15], [-11.23, 5.02, 9.15], [-8.83, 5.01, 9.15], [-12.03, 2.51, 9.78], [-10.03, 8.98, 9.84], [-10.03, 6.08, 9.84], [-10.03, 0.69, 10.22], [-10.03, 4.33, 10.21], [-10.03, 7.53, 10.75], [0.0, 9.36, 11.64], [0.0, 5.7, 11.64], [-10.03, 1.63, 11.64], [-10.03, 3.38, 11.64], [-10.03, 7.53, 12.51], [-10.03, 4.33, 13.07], [-10.03, 0.69, 13.07], [-10.03, 6.09, 13.46], [-10.03, 8.96, 13.46], [0.0, 2.51, 13.47], [-8.84, 5.02, 14.15], [-11.22, 5.02, 14.15], [-11.22, 0.0, 14.15], [-8.84, 0.0, 14.15], [0.0, 7.53, 14.83], [-10.03, 3.94, 14.84], [-10.03, 1.08, 14.84], [-10.03, 5.71, 15.22], [-10.03, 9.35, 15.22], [-10.03, 2.52, 15.77], [-12.01, 4.34, 16.64], [-0.03, 0.68, 16.64], [-10.02, 6.64, 16.67], [-10.03, 8.38, 16.66], [-10.04, 2.52, 17.52], [-10.04, 9.36, 18.06], [-10.01, 5.68, 18.11], [-10.05, 1.06, 18.39], [-10.03, 3.95, 18.48], [-12.04, 7.53, 18.56], [-8.85, 0.03, 19.14], [-11.23, 0.01, 19.18], [-11.22, 5.03, 19.21], [-8.83, 4.99, 19.25], [-12.04, 2.51, 19.73], [-10.01, 9.03, 19.87], [-10.01, 6.09, 19.88], [-10.03, 0.77, 20.13], [-10.07, 4.33, 20.27], [-9.96, 7.57, 20.62], [-9.02, 2.51, 33.52], [-1.5, 10.04, 33.55], [-12.03, 2.51, 33.52], [-10.52, 10.03, 31.47], [-10.52, 3.36, 31.32], [-1.5, 1.66, 31.32], [-9.02, 2.51, 29.1], [-1.5, 10.03, 29.1], [-12.03, 2.51, 29.1], [-10.56, 10.01, 26.98], [-10.52, 3.27, 26.81], [-1.5, 1.74, 26.81], [-8.88, 2.54, 24.48], [-1.51, 0.04, 24.62], [0.01, 2.51, 24.51], [-10.46, 0.01, 22.72], [-10.49, 3.34, 22.25], [-1.54, 1.68, 22.25], [-3.0, 2.51, 33.52], [-7.52, 10.04, 33.55], [-6.01, 2.51, 33.52], [-4.5, 10.03, 31.47], [-4.5, 3.36, 31.32], [-7.52, 1.66, 31.32], [-3.0, 2.51, 29.1], [-7.52, 10.03, 29.1], [-6.01, 2.51, 29.1], [-4.53, 0.03, 26.85], [-4.44, 3.38, 26.85], [-7.58, 1.63, 26.85], [-3.14, 2.48, 24.48], [-7.46, 10.03, 24.6], [-6.01, 2.51, 24.69], [-4.19, 9.7, 22.27], [-5.06, 3.58, 22.28], [-6.98, 1.44, 22.28], [-12.03, 7.53, 33.52], [-4.51, 5.02, 33.55], [-3.0, 7.53, 33.52], [-1.49, 5.02, 31.47], [-1.49, 8.38, 31.32], [-4.51, 6.68, 31.32], [-12.03, 7.53, 29.1], [-4.51, 5.02, 29.1], [-3.0, 7.52, 29.1], [-1.46, 5.04, 26.98], [-1.59, 8.41, 26.88], [-4.54, 6.69, 26.85], [-12.03, 7.53, 24.85], [-4.56, 5.02, 24.6], [-3.04, 7.49, 24.65], [-1.56, 5.01, 22.72], [-1.28, 8.2, 22.53], [-4.6, 6.6, 22.23], [-6.01, 7.53, 33.52], [-10.53, 5.02, 33.55], [-9.02, 7.53, 33.52], [-7.51, 5.02, 31.47], [-7.51, 8.38, 31.32], [-10.53, 6.68, 31.32], [-6.01, 7.53, 29.1], [-10.53, 5.02, 29.1], [-9.02, 7.52, 29.1], [-7.5, 4.99, 26.85], [-7.48, 8.35, 26.85], [-10.44, 6.64, 26.88], [-6.01, 7.52, 24.56], [-10.52, 4.97, 24.62], [-8.99, 7.56, 24.65], [-7.84, 5.35, 22.27], [-7.42, 8.46, 22.24], [-10.74, 6.85, 22.53]], "largest_force_eV_per_A": 0.068}, "run_times": ["structure search with the learned potential PET-MAD and D3 (252 atoms): 782 s on 16 vCPUs (AMD EPYC).", "r²SCAN+rVV10 relaxation of a slab in our DFT code, 7 runs (72 to 252 atoms): 68 to 2,456 s each on 16 vCPUs (Intel Xeon).", "r²SCAN+rVV10 single point of a slab in our DFT code, 3 runs (252 atoms): 519 to 539 s each on 60 vCPUs (Intel Xeon).", "r²SCAN+rVV10 single point of a slab in our DFT code, 4 runs (72 to 180 atoms): 113 to 311 s each on 16 vCPUs (Intel Xeon)."]}